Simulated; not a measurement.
{"step": "CoO(CH2CHCH2)* → Co(CH2CHCH2)* + O*", "face": "Co(0001)", "about": "Part of a network of reactions for the thermal atomic layer deposition of Co on itself. The slab was cut from the crystal at rev-vdW-DF2's lattice (a = 2.478, c = 4.003 Å), and is 6.0 Å thick, with its lowest 50% of atoms held. It's a magnet in rev-vdW-DF2, with up to 1.7 μB on an atom, and the learned potentials that proposed its structures take no spin. In rev-vdW-DF2's tests of this slab with Cl, CO and an adatom, a finer k-mesh than the energies' moved an energy of adsorption by up to 0.02 eV (1.2%), a wider cell (where the site was the same) by 0.01 eV (0.7%), and more held layers by 0.02 eV (0.9%), where the percentages are of those energies' mean size. r²SCAN+rVV10 makes the clean slab a stronger magnet than rev-vdW-DF2 does (1.80 μB an atom against 1.67), and can stand apart on it: counted from CH₄ and H₂, it puts a C atom 0.67 eV higher, against at most 0.13 on the pure metals without spin.", "method": "Plane-wave PAW DFT in our DFT code. rev-vdW-DF2 made the structures and vibrations, from starts that learned potentials proposed, and r²SCAN+rVV10, optB88-vdW and RPBE are single points on those structures. optB88-vdW is close kin to rev-vdW-DF2, so their agreement shows little, and RPBE has no dispersion, so it binds large fragments too weakly. A star marks what is adsorbed. Each fragment is alone in its cell on a clean face, where a film that grows is crowded and rough. Energies are electronic, with no zero-point energy unless they say so. The slab is Co64, with its lowest 32 atoms held, in a cell of 0.85 nm² by 22.5 Å, with a dipole correction. Its k-mesh is 2×2 shifted for structures and 3×3 shifted for energies, which are extrapolated from a Gaussian smearing of 0.2 eV. Each energy had a search for lower electronic states. rev-vdW-DF2's also tested for a magnet, and the other methods have spin only where it found one. Wavenumbers are with the slab held still, so by the reduced mass the stretch of a bond to one of its atoms is too low, by up to about half where that atom is much the lighter. Reactants and products are each at their lowest found, and apart, from runs that aren't among those timed here. Atoms count as bonded within 1.22 times the sum of their covalent radii plus 0.1 Å, and hollows of different stacking aren't told apart.", "search": "The learned potential PET-MAD began 18 scans and 40 guesses with the bonds half made, and refined the lowest, which it also tried at 24 other places. Another learned potential climbed from 32 copies of the lowest tops. DFT tried 4 of the lowest paths, and a lower one may exist. Moves between sites and conformers are taken to be faster than the step. One calculator jumped between all these structures, which is the likely cause of any warning on its trajectory's energy.", "known_errors": ["Against 15 barriers of small molecules on Ru, Rh, Ir and NiAl, derived from measurements (three are those of functionals that match molecular beams, one of them RPBE), the mean absolute error was 0.41 eV (46% of the mean size) in rev-vdW-DF2, 0.50 (55%) in r²SCAN+rVV10, 0.35 (39%) in optB88-vdW and 0.16 (18%) in RPBE. On average rev-vdW-DF2 put the 7 from the gas 0.56 eV (77%) too low, the 5 splittings on the surface 0.29 eV (31%) too low and the 3 recombinations 0.28 eV (22%) too high. In rev-vdW-DF2, 29 differences between them of over 0.2 eV (0.87 on average) were 58% off, and 86% had the right sign. So rev-vdW-DF2 missed our pass mark (0.2 eV and 25%, with differences under 50% off and 85% right in sign). RPBE met it. Trends between faces are barely tested. No measured case had a halogen, a precursor or a large ligand, or was on Mo or a silicide.", "In all 26 whole reactions that were checked against tabulated enthalpies (of metal halides, carbonyls and RuO₄), all four methods put the way from the gaseous precursor to the film too far uphill, by a mean 1.6 to 1.9 eV a molecule (47% to 57% of the mean size). Their spread doesn't show this error, and how it's shared among the steps is unknown.", "A random 162 steps were searched again on PET-MAD alone, about three times as hard and from another seed. In rev-vdW-DF2 its top was over 0.1 eV lower (about 14% of a typical barrier) in 24, and that much higher in 11. Only 10 of the lower ones were converged saddles that lead to the products, and those were at most 0.5 eV lower.", "As a test of the program alone, VASP made r²SCAN+rVV10 single points on the same structures for 1099 steps of smaller fragments without spin. Its barriers differed from our DFT code's by a mean 0.004 eV (0.6% of their mean size), and by at most 0.03."], "outcome": "The top is a saddle that was converged on DFT's forces, with a negative curvature along its mode. DFT relaxations from its two sides gave the structures before and after it. Those could stop at 0.05 eV/Å, so either may be a shelf and no true minimum.", "top_above_the_reactants_eV": {"rev-vdW-DF2": 0.38, "r²SCAN+rVV10": 0.49, "optB88-vdW": 0.36, "RPBE": 0.43, "range": "0.13 eV, 31% of their mean size (0.13 eV without RPBE)"}, "reaction_energy_eV": {"rev-vdW-DF2": 0.21, "r²SCAN+rVV10": 0.39, "optB88-vdW": 0.19, "RPBE": 0.19, "range": "0.20 eV, 82% of their mean size (0.20 eV without RPBE)", "signs": "agree"}, "rates": {"about": "By transition-state theory, at kT/h over the highest in free energy of the top and the two sides, with no tunnelling, diffusion or count of equivalent paths. Where two fragments meet, a constant is per site, and is to be multiplied by both coverages. The adsorbate's atoms vibrate harmonically on a rigid slab, with imaginary modes and those under 50 cm⁻¹ raised to that, which understates the entropy of what is loosely bound.", "°C": [200, 300, 400], "forward": {"rev-vdW-DF2_zero_point_change_to_the_top_eV": -0.02, "rev-vdW-DF2_prefactor_over_the_top_at_300_°C_per_s": "3.5e+12", "log10_rate_constant_per_s": {"rev-vdW-DF2": [8.7, 9.4, 9.9], "r²SCAN+rVV10": [7.6, 8.5, 9.1], "optB88-vdW": [8.9, 9.6, 10.0], "RPBE": [8.1, 8.9, 9.5], "range": [1.3, 1.1, 0.9], "range_without_RPBE": [1.3, 1.1, 0.9]}}, "backward": {"rev-vdW-DF2_zero_point_change_to_the_top_eV": -0.01, "rev-vdW-DF2_prefactor_over_the_top_at_300_°C_per_s": "2.7e+12", "log10_rate_constant_per_s": {"rev-vdW-DF2": [10.7, 11.0, 11.3], "r²SCAN+rVV10": [11.5, 11.7, 11.8], "optB88-vdW": [10.7, 11.0, 11.3], "RPBE": [10.0, 10.4, 10.7], "range": [1.5, 1.3, 1.1], "range_without_RPBE": [0.8, 0.7, 0.5]}}}, "in_rev-vdW-DF2": {"apart": {"CoO(CH2CHCH2)*": "Co to 3 Co; C to 3 Co; O to 3 Co", "Co(CH2CHCH2)*": "Co to 3 Co; C to 1 Co; C to 3 Co", "O*": "O to 3 Co"}, "along_the_path": {"before": {"eV_against_the_top_on_the_structures_mesh": -0.29, "parting_Co1–O10_Å": 1.95, "bonded": "Co to 3 Co; C to 3 Co; C to 1 Co; O to 3 Co"}, "top": {"eV_against_the_top_on_the_structures_mesh": 0.0, "parting_Co1–O10_Å": 2.6, "bonded": "Co to 3 Co; C to 3 Co; C to 1 Co; O to 3 Co"}, "after": {"eV_against_the_top_on_the_structures_mesh": -0.08, "parting_Co1–O10_Å": 3.08, "bonded": "Co to 4 Co; C to 3 Co; C to 1 Co; O to 3 Co"}}, "at_the_top": {"bonds_to_the_slab_Å": {"Co1–Co(s)": [2.2, 2.3, 2.37], "C2–Co(s)": [2.14, 2.17, 2.25], "C5–Co(s)": [2.15], "O10–Co(s)": [1.87, 1.88, 1.89]}, "own_bonds_Å": {"C2–C5": 1.44, "Co1–C7": 1.97, "C5–C7": 1.45}, "bader_charge_e": -1.09, "bader_charges_e": {"Co1": 0.33, "C2": -0.31, "C5": -0.09, "C7": -0.21, "O10": -0.97}, "work_function_eV": {"clean": 5.21, "with_it": 4.32}, "d_band_centre_of_the_bonded_atoms_when_clean_eV": -1.39, "moment_of_the_cell_μB": {"clean": 106.89, "with_it": 107.56}, "largest_move_of_a_slab_atom_Å": 0.23, "wavenumbers_cm-1": "82i 87 138 159 192 208 274 293 357 362 429 457 492 583 696 788 872 934 1002 1035 1153 1180 1267 1357 1404 2656 2727 2917 2999 3039", "structure_Å": "Co1 0.00 0.00 1.71; C2 1.44 -3.43 1.73; H3 2.45 -3.01 1.99; H4 1.42 -4.54 1.95; C5 0.36 -2.71 2.36; H6 -0.54 -3.27 2.62; C7 0.54 -1.41 2.97; H8 -0.18 -1.18 3.77; H9 1.58 -1.14 3.22; O10 -1.05 2.33 1.23; Co(s) 1.46 -0.46 -0.01; Co(s) 0.25 1.68 0.05; Co(s) -1.17 -0.56 -0.07; Co(s) 2.68 -2.64 0.02; Co(s) 1.37 -4.76 0.02; Co(s) 0.18 -2.59 0.22; Co(s) -1.03 3.81 0.05; Co(s) -2.35 1.63 0.07"}}, "run_times": ["a search for a fragment's poses with the learned potential PET-MAD (74 atoms): 637 s on 16 vCPUs (Intel Xeon).", "a search for a step's saddles with the learned potential PET-MAD (74 atoms): 560 s on 16 vCPUs (Intel Xeon).", "rev-vdW-DF2 search for a saddle and its ends in our DFT code, with the learned potential PET-MAD choosing the steps, 2 runs (74 atoms): 373 to 4,224 s each on 16 vCPUs (AMD EPYC, Intel Xeon).", "rev-vdW-DF2 relaxation of a slab in our DFT code (64 atoms): 82 s on 16 vCPUs (Intel Xeon).", "rev-vdW-DF2 single point on a slab in our DFT code, with a search for lower electronic states, 3 runs (64 to 74 atoms): 138 to 294 s each on 16 vCPUs (AMD EPYC, Intel Xeon).", "r²SCAN+rVV10 single point on a slab in our DFT code, with a search for lower electronic states, 2 runs (64 to 74 atoms): 241 to 589 s each on 16 vCPUs (AMD EPYC, Intel Xeon).", "optB88-vdW single point on a slab in our DFT code, with a search for lower electronic states, 2 runs (64 to 74 atoms): 231 to 277 s each on 16 vCPUs (Intel Xeon).", "RPBE single point on a slab in our DFT code, with a search for lower electronic states, 2 runs (64 to 74 atoms): 124 to 366 s each on 16 vCPUs (AMD EPYC, Intel Xeon).", "searches for saddles and their ends with a learned potential, and not DFT (74 atoms): 17 s on one shared H100.", "rev-vdW-DF2 force constants of an adsorbate by finite differences in our DFT code, 2 runs (74 atoms): 808 to 2,108 s each on 16 vCPUs (AMD EPYC, Intel Xeon)."]}